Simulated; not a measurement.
{"formula": "FrFeMo2O8", "space_group": "P-3", "property": "refractive index and optical absorption", "method": {"name": "r²SCAN+U by independent particles, moved to HSE06's gap, without excitons, local fields, phonons or spin–orbit coupling", "program": "dft", "known_error": "We have no test on magnets, and in our tests on 54 other crystals with direct gaps over 1.2 eV, it missed the refractive index measured below the gap by 3% on average."}, "notes": ["In a magnet one shift for all transitions is crude, and those within an ion's own shell, which colour many such crystals, are missing.", "The onsets share the error of HSE06's gap. In our tests on 44 magnetic insulators of 3d metals, HSE06 missed the measured gap, mostly an edge of absorption, by 0.7 eV on average, and was usually too wide.", "The remaining notes are on the crystal's structure and ground state.", "Nearly all the compounds of Fr from which the hull is built are copies of like elements' compounds, so a missing competing phase is likelier than usual.", "In our tests on oxides, the gap in r²SCAN with a U missed measured ones by 0.5 eV on average, and was about as often too wide as too narrow.", "r²SCAN+U can choose the wrong magnetic order, or give one to a crystal that really has none."], "caution": "Some of these results are doubtful; see the notes after them.", "structure": {"cell": {"a": 5.569, "c": 8.487}, "sites": [["Fr", "1a", 0, 0, 0], ["Fe", "1b", 0, 0, 0.5], ["Mo", "2d", "1/3", "2/3", 0.3002], ["O", "2d", "1/3", "2/3", 0.0968], ["O", "6g", 0.0871, 0.3254, 0.3628]], "relaxed_in": "r²SCAN+U (U = 2.5 eV on Fe and 2.7 eV on Mo)", "starting_structure": "a guess, made by putting other elements into another crystal's structure, with its cell estimated from like compounds, by learned potentials and a fit to DFT's volumes"}, "values": {"refractive_index_at_long_wavelengths": 1.89, "electronic_permittivity": 3.56, "refractive_index_at_589_nm": 1.94, "birefringence_at_long_wavelengths": 0.008, "birefringence_at_589_nm": 0.006, "abbe_number": 22, "onset_of_direct_absorption_at_1_per_μm_eV": 4.09, "onset_above_band_gap_eV": 0.15, "onset_of_direct_absorption_at_10_per_μm_eV": 4.44, "direct_absorption_at_589_nm_per_μm": 0, "efficiency_of_an_ideal_solar_cell_0.5_μm_thick_by_direct_absorption_percent": 0.0}, "ground_state": {"method": "r²SCAN+U", "program": "dft", "energy_above_hull_meV_per_atom": 0, "magnetic_order": "antiferromagnetic"}, "notes_on_the_results": {"notes": ["Every transition is moved up by 0.98 eV, which makes the least direct gap 3.98 eV, as in HSE06. The band gap in HSE06 is 3.94 eV, and without phonons nothing is absorbed between the two.", "The transition across r²SCAN+U's least direct gap is forbidden or nearly so: its Kane energy 2|p|²/m is under 0.01 eV. The first transition at that point whose mean Kane energy is 1 eV or more lies 1.98 eV higher.", "Some polarisation reaches 1 per μm at 4.03 eV, and at 4.28 eV all of them do, a spread of 0.25 eV. By axis, it is first reached at 4.06 eV across c and 4.20 eV along c.", "Up to 11 eV, the mean ε₂, smoothed by 0.1 eV, has 5 peaks, of which the lowest in energy and the most prominent are 2.5 at 4.7 eV, 4.9 at 6.3 eV, 4.7 at 8.6 eV and 3.1 at 10.4 eV.", "The order of its spins splits polarisations that the given structure makes alike, so the spread of the onsets is unsure, and the birefringence may owe something to that order."]}, "run_times": {"this_property": ["HSE06 single point with band energies (24 atoms, 8 k-points, bands at 7 k-points, spin-polarised): 32 s on 32 vCPUs (AMD EPYC).", "r²SCAN+U single point with independent-particle optics, 2 runs (24 atoms, 96 k-points, spin-polarised): 75 s (1 k-point for the optics, 73 empty bands) and 93 min (119 empty bands, k·p interpolation between the k-points) on 16 vCPUs.", "Together these used 25 vCPU-hours."]}}